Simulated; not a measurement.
{"material": "P4/nmm HfSiS(001) on P2₁3 CoSi(100)", "family": "joints between two conductors", "design": {"substrate": "CoSi", "film": "HfSiS", "fit": 1}, "method": "One abrupt interface between two stoichiometric slabs in vacuum, at 0 K, with the film strained to the substrate. Indices are on the axes of each space group's standard setting. Each crystal was relaxed beforehand in r²SCAN+rVV10 in VASP. The learned potential PET-MAD ranked its faces and endings, and with D3 chose the arrangement, and but for magnetic metals and some other magnets set the film's thinning and inner displacements and each slab's far face, which DFT holds as they are. r²SCAN+rVV10 in our DFT code (PAW, 480 eV, dipole correction) relaxed up to 6 Å on each side of the interface, and the same atoms of each slab alone, for up to three pairs of endings. The values are those of the pair with the highest work of separation less the cost of its two cuts, which is the potential's less what the bare slabs gain in DFT.", "check_against_measurements": {"summary": "The works were compared with published values for 30 pairs. The 6 pairs of solid elements, whose values rest on estimated surface energies, were 0.27 J/m² off (root mean square), but the 24 of a metal on a carbide, nitride or boride, mostly measured as liquid drops and then raised by 28% (the median by which the solid metals' calculated surface energies exceed their liquids' measured surface tensions), were 1.3 J/m² too high on average, and their differences hardly beat predicting none (1.15 against 1.26 J/m²). The work functions of 41 faces, nearly all of elements, were 0.31 eV off, and 0.11 eV too low on average. Works between other compounds, and the distance, are unchecked. About a fifth of the library was added after this comparison: most of its magnets, ordered alloys and semimetals, every crystal of over 24 atoms, and those with Pr, Nd or a noble gas.", "properties": {"work of separation": {"bar": "missed, with an error in a change of 1.18 J/m², against a bar of 0.45 and 1.44 for predicting no change", "least_change_taken_as_resolved": "1.45 J/m²"}, "contact potential": {"bar": "missed, with an error in a change of 0.41 eV, against a bar of 0.30 and 0.82 for predicting no change", "least_change_taken_as_resolved": "0.45 eV"}}}, "warnings": ["Nothing tests how far the two crystals would react in time, or whether this interface could be grown. Other faces, endings or oxygen contents can give very different values."], "caution": "Some of these results are doubtful; see the notes after them.", "substrate": {"formula": "CoSi", "space_group": "P2_13", "lattice_lengths_A": [4.376, 4.376, 4.376], "face": "(100)", "cells_in_the_ending": 1, "outer_planes_before_relaxing": "CoSi, CoSi at 0.9 Å, CoSi at 2.2 Å", "on_the_relaxed_bare_face": "each element's outermost atom lies at a depth of 0.0 Å for Si and 0.0 Å for Co", "bare_work_function_eV": 4.61}, "film": {"formula": "HfSiS", "space_group": "P4/nmm", "lattice_lengths_A": [3.515, 3.515, 7.999], "face": "(001)", "cells_in_the_ending": 1, "outer_planes_before_relaxing": "S, Hf at 0.9 Å", "on_the_relaxed_bare_face": "each element's outermost atom lies at a depth of 0.0 Å for S, 1.0 Å for Hf and 3.2 Å for Si", "note": "The lattice lengths are the unstrained crystal's, and the bare levels the strained film's.", "bare_work_function_eV": 4.7}, "fit": "8 cells of HfSiS(001) on 5 of CoSi(100), with [1-10] along [012], in 95.7 Å² and 216 atoms; the film is strained by −1.6% and −1.6% in the plane and +1.7% along its normal", "values": {"work_of_separation_J_per_m2": 0.86, "shortest_distance_across_A": 2.19, "contact_potential_eV": 0.09}, "standard_errors": {}, "definitions": {"work_of_separation_J_per_m2": "The energy to part the interface into two relaxed slabs, with the film still strained.", "shortest_distance_across_A": "The shortest distance between an atom of the substrate and one of the film.", "contact_potential_eV": "The film's work function less the substrate's, on the bare faces that join."}, "search": ["the learned potential PET-MAD, with D3's dispersion, relaxed 32 placings, and has a work of separation of 1.04 J/m² for this one", "CoSi ends, before relaxing and in one cell of its face, in CoSi, CoSi at 0.9 Å, CoSi at 2.2 Å", "HfSiS ends, before relaxing and in one cell of its face, in S, Hf at 0.9 Å"], "other_endings": [], "bonding": "shortest distance across 2.19 Å (S–Co, the film's atom first); contacts within 1.17 times their covalent radii and 0.7 Å of both atoms' shortest: S–Co 5.2 per nm² at 2.19–2.52 Å, S–Si 2.1 per nm² at 2.32–2.47 Å, Hf–Si 1.0 per nm² at 3.29 Å", "structure": {"cell_A": [[4.376, 8.752, 0.0], [-8.752, 4.376, 0.0], [0.0, 0.0, 43.2]], "symbols": "Co Si Si Co Co Si Si Co Co Si Si Co Co Si Si Co Co Si Si Co Co Si Si Co Co Si Si Co Co Si Si Co Co Si Si Co Co Si Si Co Co Si Si Co Co Si Si Co Co Si Si Co Co Si Si Co Co Si Si Co Co Si Si Co Co Si Si Co Co Si Si Co Co Si Si Co Co Si Si Co Co Si Si Co Co Si Si Co Co Si Si Co Co Si Si Co Co Si Si Co Co Si Si Co Co Si Si Co Co Si Si Co Co Si Si Co Co Si Si Co S Hf Si Si Hf S S Hf Si Si Hf S S Hf Si Si Hf S S Hf Si Si Hf S S Hf Si Si Hf S S Hf Si Si Hf S S Hf Si Si Hf S S Hf Si Si Hf S S Hf Si Si Hf S S Hf Si Si Hf S S Hf Si Si Hf S S Hf Si Si Hf S S Hf Si Si Hf S S Hf Si Si Hf S S Hf Si Si Hf S S Hf Si Si Hf S", "substrate_atoms": 120, "positions_from_the_learned_potential_A": [[-3.9, 6.13, 7.62], [-1.71, 6.94, 7.55], [-3.96, 8.32, 8.19], [-1.73, 4.79, 8.43], [-2.64, 7.03, 9.71], [-0.41, 6.15, 9.69], [-2.61, 4.78, 10.51], [-0.46, 8.28, 10.59], [-3.92, 6.1, 11.84], [-1.78, 6.97, 11.88], [-3.97, 8.34, 12.69], [-1.73, 4.83, 12.74], [-2.64, 7.02, 14.02], [-0.41, 6.15, 14.06], [-2.6, 4.78, 14.88], [-0.45, 8.29, 14.92], [-3.92, 6.08, 16.19], [-1.77, 6.97, 16.24], [-3.96, 8.31, 17.06], [-1.72, 4.85, 17.07], [-2.65, 6.98, 18.34], [-0.42, 6.22, 18.48], [-2.69, 4.79, 19.21], [-0.49, 8.4, 19.24], [-3.9, 10.51, 7.62], [-1.71, 11.31, 7.55], [-3.96, 12.69, 8.19], [-1.73, 9.17, 8.43], [-2.64, 11.4, 9.71], [-0.41, 10.52, 9.69], [-2.61, 9.16, 10.51], [-4.84, 3.9, 10.59], [-3.92, 10.47, 11.84], [-1.78, 11.34, 11.88], [-3.97, 12.72, 12.69], [-1.73, 9.21, 12.74], [-2.64, 11.4, 14.02], [-0.41, 10.53, 14.06], [-2.59, 9.15, 14.87], [-4.83, 3.92, 14.92], [-3.92, 10.45, 16.16], [-1.76, 11.34, 16.21], [-4.0, 12.7, 17.05], [-1.72, 9.2, 17.05], [-2.66, 11.36, 18.25], [-0.4, 10.56, 18.49], [-2.68, 9.21, 19.13], [-5.08, 3.92, 19.35], [0.47, 1.76, 7.62], [-6.08, 6.94, 7.55], [0.42, 3.94, 8.19], [-6.11, 4.79, 8.43], [-7.01, 7.03, 9.71], [-4.78, 6.15, 9.69], [-6.98, 4.78, 10.51], [-4.84, 8.28, 10.59], [0.46, 1.72, 11.84], [-6.16, 6.97, 11.88], [0.41, 3.97, 12.69], [-6.11, 4.83, 12.74], [-7.02, 7.02, 14.02], [-4.79, 6.15, 14.06], [-6.97, 4.79, 14.88], [-4.83, 8.28, 14.92], [0.45, 1.72, 16.18], [-6.15, 6.97, 16.25], [0.4, 3.97, 17.09], [-6.12, 4.84, 17.08], [-7.04, 7.0, 18.34], [-4.81, 6.1, 18.59], [-7.18, 4.78, 19.15], [-4.82, 8.29, 19.26], [0.47, 6.13, 7.62], [2.67, 6.94, 7.55], [0.42, 8.32, 8.19], [-6.11, 9.17, 8.43], [1.74, 7.03, 9.71], [-4.78, 10.52, 9.69], [1.77, 4.78, 10.51], [3.92, 8.28, 10.59], [0.46, 6.1, 11.84], [2.6, 6.97, 11.88], [0.41, 8.34, 12.69], [-6.11, 9.21, 12.74], [1.73, 7.02, 14.02], [-4.79, 10.53, 14.06], [1.78, 4.78, 14.87], [3.92, 8.29, 14.92], [0.47, 6.09, 16.17], [2.61, 6.97, 16.23], [0.41, 8.35, 17.05], [-6.08, 9.19, 17.06], [1.73, 7.03, 18.31], [-4.78, 10.49, 18.45], [1.79, 4.83, 19.16], [3.89, 8.21, 19.27], [0.47, 10.51, 7.62], [-1.71, 2.56, 7.55], [-3.96, 3.94, 8.19], [2.64, 9.17, 8.43], [-2.64, 2.65, 9.71], [-0.41, 1.77, 9.69], [1.77, 9.16, 10.51], [-0.46, 3.9, 10.59], [0.46, 10.47, 11.84], [-1.78, 2.59, 11.88], [-3.97, 3.97, 12.69], [2.64, 9.21, 12.74], [-2.64, 2.64, 14.02], [-0.41, 1.78, 14.06], [1.78, 9.16, 14.88], [-0.45, 3.91, 14.92], [0.47, 10.48, 16.17], [-1.76, 2.61, 16.24], [-4.01, 3.97, 17.1], [2.66, 9.23, 17.09], [-2.66, 2.68, 18.31], [-0.45, 1.83, 18.56], [1.72, 9.2, 19.2], [-0.44, 4.08, 19.29], [1.37, 7.71, 35.65], [-1.91, 1.15, 34.64], [0.82, 9.35, 32.52], [3.01, 8.26, 32.52], [1.37, 7.71, 30.38], [-1.91, 1.15, 29.46], [1.37, 7.71, 27.48], [-1.91, 1.15, 26.56], [0.82, 9.34, 24.44], [3.01, 8.25, 24.41], [1.35, 7.68, 22.28], [-2.0, 1.15, 21.41], [-0.82, 3.34, 35.65], [0.28, 5.52, 34.64], [-1.36, 4.98, 32.52], [0.82, 3.88, 32.52], [-0.82, 3.33, 30.38], [0.28, 5.52, 29.46], [-0.82, 3.34, 27.48], [0.28, 5.52, 26.56], [-1.36, 4.97, 24.43], [0.83, 3.88, 24.42], [-0.8, 3.29, 22.32], [0.17, 5.34, 21.26], [-6.29, 8.81, 35.65], [-5.19, 10.99, 34.64], [1.92, 6.07, 32.52], [-4.65, 9.35, 32.52], [-6.29, 8.8, 30.38], [-5.19, 10.99, 29.46], [-6.28, 8.81, 27.48], [-5.19, 10.99, 26.56], [1.92, 6.06, 24.39], [-4.65, 9.37, 24.4], [-6.27, 8.82, 22.23], [-5.13, 11.19, 21.23], [-3.0, 9.9, 35.65], [-6.29, 3.34, 34.64], [-3.55, 11.54, 32.52], [-1.36, 10.45, 32.52], [-3.0, 9.9, 30.38], [-6.28, 3.34, 29.46], [-3.0, 9.9, 27.48], [-6.29, 3.34, 26.56], [-3.55, 11.55, 24.41], [-1.37, 10.45, 24.43], [-3.0, 9.93, 22.26], [-6.15, 3.35, 21.31], [-8.47, 4.43, 35.65], [-7.38, 6.62, 34.64], [-0.27, 1.69, 32.52], [-6.83, 4.98, 32.52], [-8.47, 4.43, 30.38], [-7.38, 6.62, 29.46], [-8.47, 4.43, 27.48], [-7.38, 6.62, 26.56], [-0.27, 1.69, 24.44], [-6.82, 4.98, 24.44], [-8.45, 4.47, 22.29], [-7.35, 6.59, 21.36], [-5.19, 5.52, 35.65], [-4.1, 7.71, 34.64], [-5.74, 7.16, 32.52], [-3.55, 6.07, 32.52], [-5.19, 5.52, 30.38], [-4.1, 7.71, 29.46], [-5.19, 5.52, 27.48], [-4.1, 7.71, 26.56], [-5.74, 7.18, 24.42], [-3.55, 6.08, 24.43], [-5.2, 5.53, 22.32], [-4.15, 7.74, 21.31], [-1.91, 6.62, 35.65], [-0.82, 8.81, 34.64], [-2.46, 8.26, 32.52], [-0.27, 7.17, 32.52], [-1.91, 6.62, 30.38], [-0.82, 8.81, 29.46], [-1.91, 6.62, 27.48], [-0.82, 8.81, 26.56], [-2.46, 8.27, 24.42], [-0.27, 7.15, 24.42], [-1.91, 6.65, 22.31], [-0.8, 8.79, 21.37], [-4.1, 2.24, 35.65], [-3.0, 4.43, 34.64], [-4.65, 3.88, 32.52], [-2.46, 2.79, 32.52], [-4.1, 2.24, 30.38], [-3.0, 4.43, 29.46], [-4.1, 2.24, 27.48], [-3.0, 4.43, 26.56], [-4.64, 3.89, 24.44], [-2.46, 2.78, 24.45], [-4.11, 2.24, 22.36], [-2.98, 4.46, 21.5]], "relaxed_positions_A": [[-3.9, 6.13, 7.62], [-1.71, 6.94, 7.55], [-3.96, 8.32, 8.19], [-1.73, 4.79, 8.43], [-2.64, 7.03, 9.71], [-0.41, 6.15, 9.69], [-2.61, 4.78, 10.51], [-0.46, 8.28, 10.59], [-3.92, 6.1, 11.84], [-1.78, 6.97, 11.88], [-3.97, 8.34, 12.69], [-1.73, 4.83, 12.74], [-2.64, 7.02, 14.02], [-0.41, 6.15, 14.06], [-2.6, 4.78, 14.88], [-0.45, 8.29, 14.92], [-3.92, 6.07, 16.22], [-1.78, 6.96, 16.25], [-3.97, 8.3, 17.06], [-1.74, 4.84, 17.13], [-2.67, 6.99, 18.37], [-0.43, 6.23, 18.51], [-2.74, 4.77, 19.27], [-0.53, 8.42, 19.31], [-3.9, 10.51, 7.62], [-1.71, 11.31, 7.55], [-3.96, 12.69, 8.19], [-1.73, 9.17, 8.43], [-2.64, 11.4, 9.71], [-0.41, 10.52, 9.69], [-2.61, 9.16, 10.51], [-4.84, 3.9, 10.59], [-3.92, 10.47, 11.84], [-1.78, 11.34, 11.88], [-3.97, 12.72, 12.69], [-1.73, 9.21, 12.74], [-2.64, 11.4, 14.02], [-0.41, 10.53, 14.06], [-2.59, 9.15, 14.87], [-4.83, 3.92, 14.92], [-3.92, 10.45, 16.19], [-1.77, 11.34, 16.22], [-4.01, 12.7, 17.06], [-1.72, 9.19, 17.08], [-2.67, 11.36, 18.28], [-0.41, 10.56, 18.51], [-2.7, 9.21, 19.12], [-5.1, 3.93, 19.33], [0.47, 1.76, 7.62], [-6.08, 6.94, 7.55], [0.42, 3.94, 8.19], [-6.11, 4.79, 8.43], [-7.01, 7.03, 9.71], [-4.78, 6.15, 9.69], [-6.98, 4.78, 10.51], [-4.84, 8.28, 10.59], [0.46, 1.72, 11.84], [-6.16, 6.97, 11.88], [0.41, 3.97, 12.69], [-6.11, 4.83, 12.74], [-7.02, 7.02, 14.02], [-4.79, 6.15, 14.06], [-6.98, 4.79, 14.88], [-4.83, 8.28, 14.92], [0.44, 1.71, 16.21], [-6.16, 6.96, 16.25], [0.39, 3.98, 17.09], [-6.13, 4.84, 17.11], [-7.05, 7.01, 18.33], [-4.83, 6.12, 18.61], [-7.19, 4.8, 19.15], [-4.82, 8.31, 19.35], [0.47, 6.13, 7.62], [2.67, 6.94, 7.55], [0.42, 8.32, 8.19], [-6.11, 9.17, 8.43], [1.74, 7.03, 9.71], [-4.78, 10.52, 9.69], [1.77, 4.78, 10.51], [3.92, 8.28, 10.59], [0.46, 6.1, 11.84], [2.6, 6.97, 11.88], [0.41, 8.34, 12.69], [-6.11, 9.21, 12.74], [1.73, 7.02, 14.02], [-4.79, 10.53, 14.06], [1.78, 4.78, 14.88], [3.92, 8.29, 14.92], [0.45, 6.09, 16.2], [2.6, 6.96, 16.24], [0.41, 8.34, 17.06], [-6.08, 9.19, 17.09], [1.71, 7.02, 18.34], [-4.8, 10.52, 18.49], [1.76, 4.81, 19.17], [3.88, 8.25, 19.29], [0.47, 10.51, 7.62], [-1.71, 2.56, 7.55], [-3.96, 3.94, 8.19], [2.64, 9.17, 8.43], [-2.64, 2.65, 9.71], [-0.41, 1.77, 9.69], [1.77, 9.16, 10.51], [-0.46, 3.9, 10.59], [0.46, 10.47, 11.84], [-1.78, 2.59, 11.88], [-3.97, 3.97, 12.69], [2.64, 9.21, 12.74], [-2.64, 2.64, 14.02], [-0.41, 1.78, 14.06], [1.78, 9.16, 14.88], [-0.46, 3.92, 14.93], [0.45, 10.48, 16.2], [-1.77, 2.6, 16.26], [-4.02, 3.96, 17.1], [2.65, 9.21, 17.12], [-2.66, 2.67, 18.36], [-0.46, 1.84, 18.58], [1.72, 9.2, 19.22], [-0.47, 4.08, 19.3], [1.39, 7.74, 35.81], [-1.89, 1.18, 34.81], [0.84, 9.38, 32.68], [3.03, 8.29, 32.68], [1.39, 7.74, 30.54], [-1.89, 1.18, 29.62], [1.39, 7.74, 27.64], [-1.89, 1.18, 26.72], [0.84, 9.37, 24.57], [3.03, 8.28, 24.55], [1.38, 7.72, 22.41], [-1.98, 1.17, 21.48], [-0.8, 3.37, 35.81], [0.3, 5.56, 34.81], [-1.35, 5.01, 32.68], [0.84, 3.91, 32.68], [-0.8, 3.36, 30.54], [0.3, 5.55, 29.62], [-0.8, 3.37, 27.64], [0.3, 5.55, 26.72], [-1.34, 5.0, 24.56], [0.85, 3.91, 24.56], [-0.78, 3.32, 22.43], [0.19, 5.38, 21.35], [-6.27, 8.84, 35.81], [-5.17, 11.03, 34.81], [1.94, 6.1, 32.68], [-4.63, 9.38, 32.68], [-6.27, 8.83, 30.54], [-5.17, 11.02, 29.62], [-6.27, 8.84, 27.64], [-5.17, 11.02, 26.72], [1.93, 6.09, 24.53], [-4.63, 9.39, 24.54], [-6.26, 8.84, 22.36], [-5.13, 11.19, 21.35], [-2.99, 9.93, 35.81], [-6.27, 3.37, 34.81], [-3.53, 11.57, 32.68], [-1.35, 10.48, 32.68], [-2.99, 9.93, 30.54], [-6.27, 3.37, 29.62], [-2.98, 9.93, 27.64], [-6.27, 3.37, 26.72], [-3.53, 11.58, 24.54], [-1.35, 10.48, 24.55], [-2.98, 9.95, 22.4], [-6.1, 3.39, 21.38], [-8.46, 4.46, 35.81], [-7.36, 6.65, 34.81], [-0.25, 1.73, 32.68], [-6.82, 5.01, 32.68], [-8.45, 4.46, 30.54], [-7.36, 6.65, 29.62], [-8.45, 4.46, 27.64], [-7.36, 6.65, 26.72], [-0.25, 1.71, 24.57], [-6.81, 5.01, 24.57], [-8.44, 4.47, 22.4], [-7.34, 6.61, 21.5], [-5.17, 5.55, 35.81], [-4.08, 7.74, 34.81], [-5.72, 7.2, 32.68], [-3.53, 6.1, 32.68], [-5.17, 5.55, 30.54], [-4.08, 7.74, 29.62], [-5.17, 5.55, 27.64], [-4.08, 7.74, 26.72], [-5.72, 7.21, 24.56], [-3.53, 6.11, 24.57], [-5.18, 5.56, 22.45], [-4.14, 7.76, 21.41], [-1.89, 6.65, 35.81], [-0.8, 8.84, 34.81], [-2.44, 8.29, 32.68], [-0.25, 7.2, 32.68], [-1.89, 6.65, 30.54], [-0.8, 8.84, 29.62], [-1.89, 6.65, 27.64], [-0.8, 8.84, 26.72], [-2.44, 8.3, 24.55], [-0.25, 7.19, 24.55], [-1.9, 6.68, 22.45], [-0.79, 8.81, 21.44], [-4.08, 2.27, 35.81], [-2.99, 4.46, 34.81], [-4.63, 3.91, 32.68], [-2.44, 2.82, 32.68], [-4.08, 2.27, 30.54], [-2.98, 4.46, 29.62], [-4.08, 2.27, 27.64], [-2.98, 4.46, 26.72], [-4.62, 3.92, 24.57], [-2.44, 2.81, 24.58], [-4.08, 2.28, 22.47], [-2.94, 4.52, 21.57]], "largest_force_eV_per_A": 0.035}, "notes_on_the_results": {"warnings": ["HfSiS has few states at its Fermi level, which its faces, strain or doping can therefore move, and it's calculated without spin–orbit coupling."]}, "run_times": ["structure search with the learned potential PET-MAD and D3 (216 atoms): 341 s on 16 vCPUs (AMD EPYC).", "r²SCAN+rVV10 relaxation of a slab in our DFT code, 3 runs (96 to 216 atoms): 111 to 804 s each on 16 vCPUs (AMD EPYC, Intel Xeon).", "r²SCAN+rVV10 single point of a slab in our DFT code (216 atoms): 787 s on 60 vCPUs (AMD EPYC).", "r²SCAN+rVV10 single point of a slab in our DFT code, 2 runs (96 to 120 atoms): 198 to 426 s each on 16 vCPUs (AMD EPYC)."]}